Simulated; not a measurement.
{"formula": "Ni8Sb", "space_group": "I4/mmm", "property": "magnetic moments under pressure", "method": {"name": "r²SCAN, from cells of slightly less and more volume with the shape and atoms relaxed, at 0 K", "program": "dft", "known_error": "In our tests of r²SCAN on three strongly magnetic metals, the net moment's fall with pressure was within 12% of the measured one in two of them, but three times too small in YFe₂, and in 29 crystals whose d ln m/d ln V was 1 or more, another meta-GGA found no magnetic order in half, and typically differed by a factor of two in the rest."}, "notes": ["The values leave out spin–orbit coupling.", "The remaining notes are on the crystal's structure and ground state.", "r²SCAN can give a metal moments that are too large, or that the real one lacks, and can choose the wrong order."], "structure": {"cell": {"a": 7.548, "c": 3.608}, "sites": [["Ni", "8h", 0.3278, 0.3278, 0], ["Ni", "8i", 0.3406, 0, 0], ["Sb", "2a", 0, 0, 0]], "relaxed_in": "r²SCAN", "starting_structure": "a calculated one from the Alexandria database"}, "values": {"log_moment_slope_with_log_volume": 1.45, "hydrostatic_bulk_modulus_GPa": 200}, "ground_state": {"method": "r²SCAN", "program": "dft", "energy_above_hull_meV_per_atom": 56, "magnetic_order": "ferromagnetic"}, "notes_on_the_results": {"notes": ["With 2% less and more volume (steps of 0.02 in ln V), and the shape and atoms relaxed, in the same magnetic order, the pressure changes by +4.21 and −3.81 GPa, which is a bulk modulus of 200 GPa. Each 1% of volume changes a by 0.34% and c by 0.33%.", "The integral of the spin density's size, which is 0.55 μB per atom, changes by −3.01% when squeezed and by +2.81% when stretched, so d ln m/d ln V is 1.45. The net moment changes by −0.103 and +0.093 μB per formula unit."]}, "run_times": {"this_property": ["r²SCAN relaxation in a fixed cell, 5 runs (9 atoms, 1,029 k-points, spin-polarised): from 15 s (1 step) to 22 s (3 steps) on 16 vCPUs (AMD EPYC), summing to 87 s."]}}